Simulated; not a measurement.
{"formula": "MnOCl", "space_group": "P2_1/m", "property": "orbital make-up of the electronic states", "method": {"name": "r²SCAN+U+rVV10 (U = 1.7 eV on Mn), with Löwdin's projections of the states", "program": "our DFT code", "known_error": "In our tests on eleven compounds of Cr to Ni, VASP's U, which acts on other orbitals than our DFT code's, gave the d states 1 to 9 points more of the valence edge, in one made the lowest empty state another band's, and moved the d states' centre up by up to 0.4 eV and the anion's p down by up to 0.6 in the five where those were compared, while another choice of orbitals often changes a share by 10 to 60% of itself."}, "notes": ["Our DFT code projects the states on free atoms' orbitals, made orthogonal by Löwdin's method, and our own script averages over energy, so counts and shares are approximate.", "A shell's centre is the mean energy of the middle 80% of its filled states, over all its element's atoms, and its marks are the means around their 10% and 90% points. Its count includes its share of the bonds, so a formally empty shell has one too.", "What a shell has below the lowest energy that is counted, as in the 2s bands of N, O and F, is left out, so its count can be short.", "Energies are from the valence-band top, and states are counted down to −12 eV. A shell may have gaps between its marks, so its centre is a mean and needn't be a level. Weight in a distant band can pull a mark far out, and the centre too.", "The U lowers the filled states of the shell that it acts on and raises the empty ones, so these figures depend on its size.", "The shares of the highest filled and the lowest empty state are means over any states that are degenerate with them. Those within 0.3 eV can differ, since a flatter band nearby can outweigh that state.", "The rest of the states lies in shells that aren't named, such as most elements' outer s, or in no orbital, as between the atoms. Most metals' empty p shells aren't projected on, so their neighbours' counts and shares take in part of that weight.", "The remaining notes are on the crystal's structure and ground state.", "In our tests on oxides, the gap in r²SCAN with a U missed measured ones by 0.5 eV on average, and was about as often too wide as too narrow.", "r²SCAN+U+rVV10 can choose the wrong magnetic order, or give one to a crystal that really has none."], "caution": "The crystal's structure or ground state is in some doubt; see the notes after the results.", "structure": {"cell": {"a": 3.431, "b": 3.731, "c": 7.842, "beta": 97.02}, "sites": [["Mn", "2e", 0.2121, 0.25, 0.1187], ["O", "2e", 0.7736, 0.25, 0.9399], ["Cl", "2e", 0.7211, 0.25, 0.3317]], "relaxed_in": "r²SCAN+U+rVV10 (U = 1.7 eV on Mn)", "starting_structure": "a calculated one from the Alexandria database"}, "values": {"filled_shells": {"Mn 3d": {"electrons_per_atom": 5.0, "centre_eV": -3.66, "lower_mark_eV": -5.8, "upper_mark_eV": -1.2}, "O 2p": {"electrons_per_atom": 5.0, "centre_eV": -3.74, "lower_mark_eV": -6.2, "upper_mark_eV": -1.3}, "Cl 3p": {"electrons_per_atom": 5.5, "centre_eV": -2.21, "lower_mark_eV": -4.1, "upper_mark_eV": -0.8}}, "shares_within_0.3_eV_of_the_valence_band_top_percent": {"Cl 3p": 38, "Mn 3d": 34, "O 2p": 25, "the rest": 2}, "shares_within_0.3_eV_of_the_conduction_band_bottom_percent": {"Mn 3d": 60, "O 2p": 18, "Cl 3p": 13, "the rest": 9}, "shares_of_the_highest_filled_state_percent": {"Cl 3p": 42, "Mn 3d": 35, "O 2p": 21, "the rest": 2}, "shares_of_the_lowest_empty_state_percent": {"Mn 3d": 63, "O 2p": 17, "Cl 3p": 10, "the rest": 10}}, "ground_state": {"method": "r²SCAN+U+rVV10", "program": "our DFT code", "energy_above_hull_meV_per_atom": 61, "magnetic_order": "antiferromagnetic"}, "notes_on_the_results": {"notes": ["The remaining notes are on the crystal's structure and ground state.", "An estimate puts this formula's other structure higher. It rests on a stored DFT result in our DFT code's r²SCAN+U, shifted by a fit to the scale of our DFT code's r²SCAN+U+rVV10. Only the shift depends on a structure that a learned potential relaxed.", "The electrons with a U may settle in several states, and this is the lowest that a search found in this cell."]}, "run_times": {"this_property": ["Our DFT code, r²SCAN+U+rVV10 single point with density of states (12 atoms, 160 k-points, 840-point k-mesh for the density of states, spin-polarised): 21 s on 16 vCPUs (AMD EPYC)."]}}